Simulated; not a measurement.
{"formula": "Mg2PdZn3", "space_group": "R-3m", "property": "electric field gradients and quadrupole couplings", "method": {"name": "r²SCAN", "program": "our DFT code", "known_error": "In our tests on 74 crystals, 83 quadrupole couplings of various elements lay typically 10% from the measured ones, and within 25% four times in five, though small ones can be far off."}, "notes": ["The gradients are for atoms at rest. Vzz is the tensor's principal value of largest size. A coupling is the size of eQVzz/h, for the isotope's tabulated quadrupole moment Q (Stone, IAEA, INDC(NDS)-0833, 2021).", "The gradient at Pd is what is left of large parts that cancel. In our repeats of gradients over 0.3 × 10²¹ V/m² that passed our other checks, our DFT code's and VASP's sizes differed by over a quarter at 3 of 36 sites of Pd and 12 of 55 of Pt."], "caution": "Some of these results are doubtful; see the notes after them.", "structure": {"cell": {"a": 5.075, "c": 12.875}, "sites": [["Mg", "6c", 0, 0, 0.3724], ["Pd", "3a", 0, 0, 0], ["Zn", "9d", 0.5, 0, 0.5]], "relaxed_in": "r²SCAN", "starting_structure": "a calculated one from the Alexandria database"}, "values": {"sites": {"Mg": {"Vzz_1e21_V_per_m2": 0.38, "asymmetry": 0.0, "isotope": "25Mg", "quadrupole_coupling_size_MHz": 1.81, "highest_NQR_line_MHz": 0.543}, "Pd": {"Vzz_1e21_V_per_m2": -3.95, "asymmetry": 0.0, "isotope": "105Pd", "quadrupole_coupling_size_MHz": 63.0, "highest_NQR_line_MHz": 18.9}, "Zn": {"Vzz_1e21_V_per_m2": -5.76, "asymmetry": 0.24, "Vzz_axis": "at 51° to its shortest bond (to Zn)", "isotope": "67Zn", "quadrupole_coupling_size_MHz": 17.0, "highest_NQR_line_MHz": 5.04}}}, "ground_state": {"method": "r²SCAN", "program": "our DFT code", "energy_above_hull_meV_per_atom": 0, "magnetic_order": "none"}, "notes_on_the_results": {"notes": ["At Mg and Pd, a coarser mesh of k-points may change the gradient by up to a quarter, or by 0.04 × 10²¹ V/m² where it is small.", "The remaining notes are on the crystal's structure and ground state.", "The crystal's relaxation began in space group C2/m with 6 atoms in the primitive cell, and ended within 0.03 Å of the higher symmetry of space group R-3m."]}, "run_times": {"this_property": ["Our DFT code, r²SCAN single point with electric field gradients (6 atoms, 16×16×16 k-mesh): 12 s on 16 vCPUs (AMD EPYC).", "Our DFT code, r²SCAN single point with electric field gradients (6 atoms, 2,000 k-points): 20 s on 4 vCPUs (AMD EPYC).", "Together these used 4.5 vCPU-minutes."]}}